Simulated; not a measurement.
{"formula": "PdAg4Zn15", "space_group": "P4/mmm", "property": "optical response and colour of a metal", "method": {"name": "r²SCAN", "program": "dft", "known_error": "In our tests on 21 metals, its reflectance near 633 nm missed the measured one by 4 percentage points in the median, but by 19 to 28 in copper, TiN and AuAl₂, and in an earlier test by 38 in VN."}, "notes": ["The spectrum is that of independent particles, without local fields or spin–orbit coupling. The free electrons' damping isn't calculated, but taken as 0.1 eV. The transitions between bands are smeared by 0.1 eV, and their lifetimes, which would smooth peaks and dips, are left out.", "A reflectance is a flat surface's at normal incidence, and the colour is that of its mirror reflection in daylight. They and ε are means over polarisations. The film is free-standing and has that mean ε, and the sunlight is AM1.5G. The sphere is far smaller than the wavelength, and a value for a range is a mean over photon energy.", "r²SCAN puts the filled d bands of Ag too high, so any transitions from them begin too low, in a true metal by some tenths of an eV.", "The lowest plasmon is taken as the first energy at which ε₁ rises through zero with an ε₂ under 2, or under 5 if that zero is sharp. The strongest peak of energy loss can lie far higher. Over 8 eV ε₁ often grazes zero, so the plasmon can be many eV wide, and another zero could have counted. Its energy hasn't been tested against measurement."], "values": {"unscreened_plasma_energy_of_free_electrons_eV": 8.33, "least_unscreened_plasma_energy_over_polarisations_eV": 8.06, "polarisation_of_plasmon_and_onset": "none, as they are those of the mean ε", "lowest_plasmon_eV": 11.53, "interband_onset_eV": null, "reflectance_percent": {"450 nm": 74, "550 nm": 76, "633 nm": 78, "650 nm": 78}, "permittivity_at_633_nm": {"ε1": -22, "ε2": 19}, "interband_ε2": {"0.5 eV": 51, "0.75 eV": 15, "1 eV": 19, "1.25 eV": 28, "1.5 eV": 26, "2 eV": 17, "3 eV": 8.9, "5 eV": 3.4}, "plasmonic_quality_−ε1/ε2_at_633_nm": 1.2, "colour_CIELAB": {"L*": 90, "a*": 1, "b*": 1, "C*": 2}, "sunlight_absorbed_by_an_opaque_piece_percent": 19, "daylight_through_a_10_nm_film_percent": 20, "width_of_hyperbolic_range_eV": 0.0, "absorption_of_a_small_sphere_in_water_um2_per_um3": {"400 to 700 nm": 11, "700 to 1350 nm": 2.3}, "mean_interband_ε2_from_800_to_2500_nm": 24}, "structure": {"cell": {"a": 3.887, "c": 19.28}, "sites": [["Pd", "1a", 0, 0, 0], ["Ag", "2g", 0, 0, 0.1977], ["Ag", "2g", 0, 0, 0.3991], ["Zn", "1c", 0.5, 0.5, 0], ["Zn", "2e", 0, 0.5, 0.5], ["Zn", "2h", 0.5, 0.5, 0.1969], ["Zn", "2h", 0.5, 0.5, 0.3991], ["Zn", "4i", 0, 0.5, 0.0961], ["Zn", "4i", 0, 0.5, 0.2981]], "relaxed_in": "r²SCAN", "starting_structure": "a calculated one from the Alexandria database"}, "ground_state": {"method": "r²SCAN", "program": "dft", "energy_above_hull_meV_per_atom": 44, "magnetic_order": "none"}, "notes_on_the_results": {"notes": ["The free electrons' plasma energy is 8.33 eV (8.5 across c and 8.1 along c). With the transitions between bands, the lowest plasmon lies at 11.53 eV, where the mean ε₁ rises through zero and ε₂, with the free electrons' part, is 1.3.", "Up to 8 eV, the mean ε₂ of the transitions between bands has a local peak of 28 at 1.3 eV. It is already over 1 at 0.3 eV, the lowest energy that is looked at, so no onset is given. A clear window, in which it stays under 1 just above the plasmon, is looked for only where the plasmon lies under 5 eV.", "The absorption of a small sphere of it in water has no strong, clear peak between 0.5 and 5 eV, but rises to 146 μm² per μm³ by 5 eV. The sphere's plasmon needs ε₁ near −3.5 and a small ε₂."]}, "run_times": {"this_property": ["r²SCAN single point with independent-particle optics (20 atoms, 256 k-points, 128-point k-mesh for the optics, 234 bands, k·p interpolation between the k-points): 6.1 min on 4 vCPUs (Intel Xeon)."]}}